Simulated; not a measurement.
{"material": "amorphous Ta₅₀Ti₅₀ oxide", "family": "optical oxide films and glasses", "design": {"base": "Ti", "second": "Ta", "second_percent": 50, "third": null, "third_percent": 0, "fourth": null, "fourth_percent": 0}, "nominal_atomic_percent": {"O": 69.23, "Ta": 15.38, "Ti": 15.38}, "method": "The learned potential PET-MAD-S 1.6 cooled 6 melts of about 104 atoms (starting temperature 3900 to 4200 K) at 86 to 93 K/ps, with its pressure corrected to DFT's, to 45% of their starting temperature, and then to 300 K in a few ps. r²SCAN+rVV10 then relaxed each glass's atoms and volume at 0 K. Springs kept the hot anions from pairing. So fast a quench leaves more disorder than a real glass has, and the composition may really crystallise or unmix. VASP then calculated the cells in r²SCAN+rVV10 at one k-point, without spin. A cell counts as relaxed if no force is over 0.15 eV/Å. A learned potential proposes how the ions follow a strain or a field, and directions in which it slides are pinned. That can leave one cell's modulus a fifth too high. The moduli are Voigt's averages, an upper bound. Neighbours are counted within 1.32 times the cation's usual distance to its three nearest anions, and their means are over the cations. The mean bond length averages each kind of bond's median. The formation energy is from the elements' crystals and molecules, whose runs had their own cutoff and k-meshes, with no correction. The electrons' responses are plain r²SCAN's. The spectrum is of independent electrons on a finer mesh, with the empty bands raised by HSE06's shift. Tauc's line is fitted where α is 30,000 to 200,000 per cm, and no gap is given where it ends well below the cells' lowest transitions. The index is at 633 nm, from ε∞ in a finite field, with that spectrum's dispersion.", "check_against_measurements": {"summary": "Against measurements on dense films and bulk glasses of oxides and oxynitrides, this method's mean error, and its root-mean-square error in a change, were: density 1% low and 5% (45 cases); Young's modulus 18% low and 21% (29 cases); index 1% high and 3% (34 cases); dielectric constant κ 3% low and 37% (76 cases); Tauc gap 13% low and 23% (31 cases, and 1 with no value). Over amorphous materials of all sorts, they were 1% high and 2% for 50 bond lengths, and 1% high and 13% for 53 coordination numbers. No formation energy or thermal conductivity was compared.", "properties": {"density": {"bar": "met", "least_change_taken_as_resolved": "12%"}, "Young's modulus": {"bar": "missed, with an error in a change of 21% (23% among films), against a bar of 11% and 64% for predicting no change", "least_change_taken_as_resolved": "26%"}, "refractive index": {"bar": "missed, with an error in a change of 4.1% among films, against a bar of 3.5% and 19% for predicting no change", "least_change_taken_as_resolved": "7%"}, "dielectric constant κ": {"bar": "missed, with an error in a change of 37% (45% among films), against a bar of 15% and 90% for predicting no change", "least_change_taken_as_resolved": "57%"}, "Tauc gap": {"bar": "missed, with an error in a change of 23%, against a bar of 9% and 39% for predicting no change", "least_change_taken_as_resolved": "26%"}, "mean bond length": {"bar": "missed, with an error in a change of 2.7% among films, against a bar of 2% and 22% for predicting no change", "least_change_taken_as_resolved": "4%"}, "mean coordination number": {"bar": "missed, with an error in a change of 13% (15% among films), against a bar of 10% and 69% for predicting no change", "least_change_taken_as_resolved": "17%"}}}, "density_g_per_cm3": {"mean": 6.184, "standard_error": 0.074, "cells": 6}, "youngs_modulus_gpa": {"mean": 102.956, "standard_error": 5.997, "cells": 5}, "refractive_index": {"mean": 2.276, "standard_error": 0.023, "cells": 4}, "static_dielectric_constant": {"mean": 24.884, "standard_error": 0.756, "cells": 4}, "tauc_gap_ev": {"mean": 4.164, "standard_error": 0.056, "cells": 4}, "mean_coordination": {"mean": 5.667, "standard_error": 0.05, "cells": 6}, "mean_bond_length_angstrom": {"mean": 1.95, "standard_error": 0.005, "cells": 6}, "formation_energy_ev_per_atom": {"mean": -3.142, "standard_error": 0.004, "cells": 6}, "reuss_lower_bound_on_youngs_modulus_gpa": 82.216, "neighbours": {"O": {"Ta": {"number": 1.308, "median_distance_angstrom": 1.978}, "Ti": {"number": 1.211, "median_distance_angstrom": 1.92}}, "Ta": {"O": {"number": 5.885, "median_distance_angstrom": 1.978}}, "Ti": {"O": {"number": 5.448, "median_distance_angstrom": 1.92}}}, "spectrum": {"note": "Near and below the gap it includes the defect states that so fast a quench leaves.", "photon_energy_ev": [3.2, 3.7, 4.2, 4.7, 5.2, 5.7, 6.2, 6.7, 7.2], "epsilon_2": [0.0, 0.0, 0.047, 1.043, 3.406, 5.382, 6.046, 6.249, 6.029]}, "notes_on_the_results": {"remarks": ["Cell 5 gave no elastic constants. They came out unstable, which this method's noise can cause.", "HSE06's highest filled and lowest empty levels at Γ, which may be a defect's, lie 4.44, 4.12, 4.05, 4.17 eV apart in the cells. It puts the six levels on each side of the gap 1.17 eV further apart, on average, than r²SCAN does.", "Tauc's line is fitted to the cells' mean r²SCAN spectrum of independent electrons, raised by that much, where α is 30,000 to 200,000 cm⁻¹. α first reaches 10,000 cm⁻¹ at 4.35 eV and 100,000 cm⁻¹ at 4.75 eV.", "The cells' own indices are 2.301, 2.273, 2.211, 2.319, and those cells' mean density is 6.204 g/cm³."]}, "run_times": ["melt and quench on the learned potential PET-MAD-S 1.6 (with VASP's single points, to correct its pressure), 6 runs (104 atoms): 6,145 to 13,523 s each on 4 vCPUs (AMD EPYC, Intel Xeon).", "r²SCAN+rVV10 relaxation in VASP, 6 runs (104 atoms): 389 to 1,307 s each on 16 vCPUs (AMD EPYC, Intel Xeon).", "r²SCAN response to a field in VASP, 4 runs (104 atoms): 1,064 to 2,520 s each on 16 vCPUs (AMD EPYC).", "r²SCAN+rVV10 force constants in VASP, 4 runs (104 atoms): 626 to 996 s each on 16 vCPUs (AMD EPYC).", "r²SCAN+rVV10 elastic constants in VASP, 5 runs (104 atoms): 950 to 1,545 s each on 16 vCPUs (AMD EPYC).", "HSE06 levels in VASP, 4 runs (104 atoms): 251 to 397 s each on 16 vCPUs (AMD EPYC).", "r²SCAN optical spectrum in VASP, 4 runs (104 atoms): 522 to 839 s each on 16 vCPUs (AMD EPYC, Intel Xeon).", "r²SCAN+rVV10 elastic constants in VASP, with no result: 1,090 s on 16 vCPUs (AMD EPYC)."]}